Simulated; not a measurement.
{"formula": "Ca2ThSi8O20", "space_group": "I422", "property": "point defect", "of": {"defect": "Ca vacancy"}, "method": {"name": "r²SCAN supercell at one k-point, searched from several starting structures in PBEsol, corrected for its size, and set against HSE06's band edges", "program": "VASP 6.6.1, with our DFT code for the band edges and the permittivity, and pydefect 0.10.1 for the correction", "known_error": "This sort of defect wasn't checked systematically, but donors' levels deeper than 0.1 eV were 0.4 eV from measured ones on average, and anion vacancies' 0.6 eV, and localised holes were up to 0.8 eV too deep; formation energies were 0.5 eV off for Schottky and Frenkel pairs, nearly all in halides, and a like calculation of neutral oxygen vacancies was 0.8 eV off."}, "notes": ["Charges from +2 to −2 were calculated, in a supercell of 124 atoms whose images lie 10.6 Å apart. There, at one mean-value k-point, away from Γ, VASP relaxed 37 defect structures with PBEsol, and then, with r²SCAN, the best at each charge that the defect held. A relaxation stops, often at its first step in the second functional, once it is predicted to gain under 4 meV more in the first or 8 meV in the second, and that gain is counted. One that runs out of steps may have up to 50 meV left. The size correction (after Kumagai and Oba) uses a static permittivity of 6.1 to 7.1 by axis.", "The remaining notes are on the crystal's structure and ground state.", "The gap in r²SCAN is typically 20 to 30% too narrow, by our tests."], "caution": "Some of these results are doubtful; see the notes after them.", "structure": {"cell": {"a": 7.478, "c": 15.041}, "sites": [["Ca", "4c", 0, 0.5, 0], ["Th", "2a", 0, 0, 0], ["Si", "16k", 0.1674, 0.2479, 0.6474], ["O", "8j", 0.2037, 0.7037, 0.25], ["O", "16k", 0.0485, 0.2463, 0.3733], ["O", "16k", 0.106, 0.2569, 0.9193]], "relaxed_in": "r²SCAN", "starting_structure": "a measured one from the Crystallography Open Database"}, "values": {"host_band_gap_eV": 6.79, "stable_charges": [0, -1, -2], "further_charges_may_be_stable": true, "transition_levels": [{"charges": "0/-1", "above_valence_band_eV": null, "below_conduction_band_eV": null}, {"charges": "-1/-2", "above_valence_band_eV": 2.76, "below_conduction_band_eV": 4.03, "kind": "hole localised at the defect"}], "formation_energy_with_fermi_level_at_valence_band_top_eV": {"0": null, "-1": 5.68, "-2": 8.44}, "formation_energy_with_fermi_level_in_mid_gap_eV": 1.65, "growth_for_these_energies": {"favours_the_defect": "most", "chemical_potentials_from_elements_at_0_K_eV": {"Ca": -6.24}, "in_equilibrium_with": ["O₂ gas at 1000 K and 1 bar", "solid SiO₂ from the Materials Project", "solid ThSiO₄ from the Materials Project"]}, "opposite_growth": {"chemical_potentials_from_elements_at_0_K_eV": {"Ca": -2.78}, "in_equilibrium_with": ["elemental Si", "solid CaSiO₃ from the Materials Project", "solid ThSiO₄ from the Materials Project"], "adds_to_formation_energy_eV": 3.46}, "unpaired_electrons": {"-1": 1, "-2": 0}, "capture_of_a_carrier": {"charge_before": -1, "captures": "electron", "zero_phonon_line_eV": 4.03, "relaxation_energy_eV": 1.66, "mean_phonon_energy_meV": 79, "huang_rhys_factor": 21.1, "classical_barrier_to_nonradiative_capture_eV": 0.85, "emission_peak_if_radiative_eV": 2.37, "emission_width_at_300_K_eV": 0.89}}, "ground_state": {"method": "r²SCAN", "program": "our DFT code", "energy_above_hull_meV_per_atom": 0, "magnetic_order": "none"}, "notes_on_the_results": {"notes": ["Aligned by the mean electrostatic potential, HSE06's valence-band top lies 0.83 eV below r²SCAN's, and its conduction-band bottom 0.35 eV above r²SCAN's, whose gap is 5.60 eV with the supercell's settings. These values leave out spin–orbit coupling, which hardly changes the ground state's gap. Unless it is said below, a deep level stays put while those edges move, so its depth changes by that edge's shift.", "The level (0/−1) isn't given: a further hole may well be held like the one before it, but this method can't show how deeply. At the level (−1/−2) the hole is localised on a single O (one with 1 Si and 1 Th neighbours). Its energy is taken from the orbital that it empties, in the distorted cell with that orbital filled, since r²SCAN would spread it out, and moves with the valence-band top from r²SCAN to HSE06. It isn't known whether the defect can turn positive.", "At a charge of −2, its 8 nearest O (at first 2.33 to 2.71 Å away) move about 0.15 Å outwards. At a charge of −1 the defect has the localised hole. 86% of its orbital is on one O. The O's bond to Si, of 1.57 Å, lengthens by 0.08 Å, and its bond to Th, of 2.28 Å, lengthens by 0.35 Å. The angle between those two bonds closes from 154° to 145°.", "At a charge of −1 the defect can capture an electron from the conduction-band bottom, which frees 4.03 eV. The atoms then move, by 4.1 amu^½ Å in mass-weighted distance, and give 1.66 eV to phonons, so the emission peaks at 2.37 eV. Of that relaxation, 0.37 eV is the correction for the cell's size, mostly for the ions' polarisation beyond it. The motion and its forces are only those within the cell. By the forces that set off that motion, the phonons' mean energy is 79 meV, and so the Huang–Rhys factor is 21. That makes the band 0.85 eV wide at half its height in the cold, and 0.89 eV at 300 K. The two states' parabolas cross 0.85 eV up, which is the classical barrier to capture without light. Any error in HSE06's gap passes into these energies. Stiff modes rule the phonons' mean energy, so the Huang–Rhys factor is a lower bound. In our tests in GaN, this method's emission peaks were 0.15 to 0.9 eV too low.", "At a charge of +1 and 0 at least one starting structure didn't settle, or rearranged the whole cell, and is left out. At a charge of 0 or above, the vacancy's holes can bond the anions around it in many ways. So further starting structures brought those anions together, or moved one towards the empty site. The most promising new structures, if any, were also relaxed in r²SCAN, and count where it finds them clearly lower. A still lower one isn't ruled out.", "These further numbers aren't settled. States at a charge of +2 and 0 aren't counted, since this method can't put a further, loosely held hole on the same footing as the trapped first one. If they are counted, then by r²SCAN's own states, at +2, +1, 0, −1 and −2, without the trapped one, (+2/0) lies 0.27 eV above the valence-band top, and (0/−1) lies 1.40 eV above the valence-band top. A carrier in a wide orbital is counted from its band edge there, and moves with it from r²SCAN to HSE06. The energy of so spread a hole depends on the cell. At its one k-point, the perfect crystal's highest filled level lies 0.02 eV below the valence-band top.", "By this method a hole also traps itself in the perfect crystal, by 1.07 eV, so no more than the rest of its depth binds it to the defect.", "These numbers aren't settled, and are only for information. With the Fermi level at the valence-band top, the formation energy came out at 5.43 eV or less at a charge of 0. A bound isn't a run's energy, but that of the next charge with a weakly bound carrier added.", "O₂ is taken as no richer than at 1000 K and 1 bar, and all else is at 0 K. With the Fermi level less than 2.57 eV below the conduction-band bottom its energy is below zero, so it would form until it had pushed the Fermi level back.", "HSE06 often makes so wide a gap too narrow, by a few tenths of an eV or, in the widest, by over 2 eV, so levels may lie further from one edge or both than is given, and one just inside the true gap may be missed. The edges' error also passes into the formation energies of charged states, and of those with a shallow or localised carrier."]}, "run_times": {"this_property": ["Our DFT code, r²SCAN single point (31 atoms, 3×3×3 k-mesh): 19 s on 4 vCPUs (AMD EPYC).", "Our DFT code, HSE06 single point (31 atoms, 16 k-points): 49 s on 16 vCPUs (AMD EPYC).", "Our DFT code, r²SCAN single point with band energies (31 atoms, 75 k-points, bands at 4 k-points): 32 s on 4 vCPUs (AMD EPYC).", "Our DFT code, r²SCAN DFPT Γ-point phonons, permittivity and Born charges with their ground state (31 atoms, 3×3×3 k-mesh, further k-points of its own for the field's response): 73 s on 16 vCPUs (AMD EPYC).", "pydefect, finite-size charge corrections, 42 runs: 2 to 6 s each on 4 vCPUs, summing to 2.2 min.", "Its runs, timed or not, include those on the perfect crystal, and any on an element, but not those behind its hull of competing phases."]}}